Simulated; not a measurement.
{"formula": "Hg2P3Cl", "space_group": "C2/c", "property": "band gap under pressure", "method": {"name": "r²SCAN, from cells of slightly less and more volume with the shape and atoms relaxed, at 0 K", "program": "dft", "known_error": "In our tests of r²SCAN on nine mostly stiff crystals without moments, the gap's dE/d ln V was on average 1.0 eV from the measured one and its dE/dP 7 meV per GPa, though a soft crystal's error per GPa can be many times that."}, "notes": ["The slopes leave out spin–orbit coupling, which can change them.", "The remaining notes are on the crystal's structure and ground state.", "The gap in r²SCAN is typically 20 to 30% too narrow, by our tests."], "caution": "Some of these results are doubtful; see the notes after them.", "values": {"gap_slope_with_pressure_meV_per_GPa": -6.6, "gap_slope_with_log_volume_eV": 0.35, "least_direct_gap_slope_with_log_volume_eV": -1.84, "hydrostatic_bulk_modulus_GPa": 53.4}, "structure": {"cell": {"a": 7.902, "b": 8.888, "c": 7.697, "beta": 97.99}, "sites": [["Hg", "8f", 0.2238, 0.1352, 0.1673], ["P", "4e", 0, 0.306, 0.25], ["P", "8f", 0.117, 0.4426, 0.4736], ["Cl", "4e", 0, 0.8722, 0.25]], "relaxed_in": "r²SCAN", "starting_structure": "a calculated one from the Materials Project"}, "ground_state": {"method": "r²SCAN", "program": "dft", "energy_above_hull_meV_per_atom": 0, "band_gap_eV": 1.38, "band_gap_with_spin_orbit_eV": 1.37, "magnetic_order": "none"}, "notes_on_the_results": {"notes": ["With 2% less and more volume (steps of 0.02 in ln V), and the shape and atoms relaxed, the pressure changes by +1.14 and −1.00 GPa, which is a bulk modulus of 53.4 GPa. Each 1% of volume changes a by 0.26%, b by 0.22% and c by 0.47%, and the angles too.", "The r²SCAN gap changes by −8 meV when squeezed and by +6 meV when stretched, so dE/d ln V is 0.35 eV and dE/dP is −6.6 meV per GPa.", "The least direct gap changes by +35 meV when squeezed and by −38 meV when stretched, so its dE/d ln V is −1.84 eV and its dE/dP is 34.4 meV per GPa.", "A slope of under 1 eV in the volume is within the method's error, so even its sign is unsure."]}, "run_times": {"this_property": ["r²SCAN relaxation in a fixed cell, 7 runs (12 atoms, 192 k-points): from 9 s (1 step) to 23 s (5 steps) on 16 vCPUs (AMD EPYC), summing to 2.0 min.", "r²SCAN single point with band energies (12 atoms, 36 k-points, bands at 62 k-points): 24 s on 4 vCPUs (AMD EPYC).", "r²SCAN single point with band energies, 2 runs (12 atoms, 36 k-points, bands at 62 k-points): 7 to 9 s each on 16 vCPUs (AMD EPYC).", "Together these used 38 vCPU-minutes."]}}